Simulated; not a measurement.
{"formula": "RhPt4", "space_group": "R-3m", "property": "magnetocrystalline anisotropy and orbital moments", "method": {"name": "r²SCAN with spin–orbit coupling, in the projected form, by second variation, summed by tetrahedra", "program": "dft", "known_error": "On 20 ferromagnetic metals in our tests, given their measured structures and orders, it had the measured easy direction for 16 and the anisotropy constant within a factor of two for 10, but another order can reverse its sign. r²SCAN has no unique form for spins that can tilt. On 60 random magnets with small cells, in the DFT code but with smearing, older PAW data and coarser k-meshes, the spin–orbit part in its multicollinear form, which we trust less, differed from the projected form's by a median of 21%, and had the other sign for 6. In the projected form, second variation came within 10% of self-consistent runs for 56 of the 58 of those that had both."}, "notes": ["With so heavy an element, second variation can be a third off a self-consistent result.", "The anisotropy is for 0 K, and includes the dipolar energy. We haven't tested the orbital moments against measurements.", "An element's sites are numbered as they come in the structure.", "The remaining notes are on the crystal's structure and ground state.", "Another structure of this formula, one from Alexandria in space group I4/m, lies 10 meV per atom below the crystal.", "The magnetic orders were compared without spin–orbit coupling, which is strong on Rh, and can change which is lowest.", "r²SCAN can give a metal moments that are too large, or that the real one lacks, and can choose the wrong order."], "caution": "The crystal's structure or ground state is in some doubt; see the notes after the results.", "values": {"anisotropy_constant_MJ_per_m3": 6.09, "anisotropy_energy_meV_per_magnetic_atom": 2.9, "easy_axis": "c", "direction_is_clear_of_the_k_point_error": true, "orbital_moments_μB": {"spins along c": {"Rh": 0.071, "Pt1": 0.022, "Pt2": 0.071}, "spins along a": {"Rh": 0.039, "Pt1": 0.013, "Pt2": 0.085}}}, "structure": {"cell": {"a": 2.766, "c": 34.095}, "sites": [["Rh", "3a", 0, 0, 0], ["Pt", "6c", 0, 0, 0.2006], ["Pt", "6c", 0, 0, 0.398]], "relaxed_in": "r²SCAN", "starting_structure": "a calculated one from the Alexandria database"}, "ground_state": {"method": "r²SCAN", "program": "dft", "energy_above_hull_meV_per_atom": 10, "magnetic_order": "antiferromagnetic", "kind_of_order_is_decided_in_this_method": false}, "notes_on_the_results": {"notes": ["In the calculated order, spins are parallel out to 11.06 Å, and opposed in all of the Rh–Rh pairs at 11.48 Å and in all at 11.81 Å. The real crystal's pattern can be another.", "Spin–orbit coupling is added to the collinear state by second variation. In r²SCAN the spin moments within atomic spheres are Rh ±1.11, Pt1 ±0.09, Pt2 ±0.39 μB. The magnetic atoms are taken to be those of Rh.", "The easy axis is c. Spins at right angles to it, along a, cost 2.86 meV per magnetic atom more, so K = 6.09 MJ/m³, to within about 0.16 from the k-points and how they are summed.", "In meV per magnetic atom, the energy along a less that along c is made of +2.75 from spin–orbit coupling in second variation with smearing, +0.14 from removing the smearing and −0.03 from the dipolar fields between the atoms (without a sample's shape). Half the change in each element's spin–orbit energy is Rh −0.85, Pt +3.13. That splits what two elements cause together equally between them, and would add up to the first part if second order were exact.", "Orbital moments are means over a site's atoms, projected on orthogonalised (Löwdin) atomic orbitals, in second variation, and positive where parallel to the atom's spin.", "The dipolar part is summed over the spin density of the run without spin–orbit coupling. It leaves out each atom's field on itself, taking an atom to be all the points that lie nearest to it.", "In its projected form, r²SCAN sees the spin density only along the direction that is being tested, so a tilt of the spins away from that direction has no exchange field.", "The finest k-mesh has 2,888 points. The directions' energies are summed on it by tetrahedra, which have no smearing but converge more slowly with the k-mesh. The density, the spin and orbital moments and the elements' shares have a Gaussian smearing of 0.1 eV. The PAW data and the cutoff, of 627 eV, are the defaults of the DFT code.", "The remaining notes are on the crystal's structure and ground state.", "The magnetic order is undecided, since the lowest states are too close to rank with confidence."]}, "run_times": {"this_property": ["r²SCAN single point (10 atoms, 361 k-points, spin-polarised): 28 s on 4 vCPUs (Intel Xeon).", "NumPy and SciPy, dipolar sum over the spin density: 4 s on 4 vCPUs (Intel Xeon).", "r²SCAN single point with force-theorem magnetic anisotropy, continued from the converged state, 2 runs (10 atoms, 361 k-points, spin-polarised): 1.9 min and 5.2 min (2,888-point k-mesh for the non-self-consistent bands) on 4 vCPUs (Intel Xeon).", "Together these used 31 vCPU-minutes."]}}